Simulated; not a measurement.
{"formula": "BaSbO2At", "space_group": "Cmcm", "property": "refractive index and optical absorption", "method": {"name": "r²SCAN+rVV10 by independent particles, moved to HSE06's gap, without excitons, local fields, phonons or spin–orbit coupling", "program": "dft", "known_error": "In our tests on 54 crystals with direct gaps over 1.2 eV, it missed the refractive index measured below the gap by 3% on average, while Abbe numbers were about a quarter too high, and absorption near the edge was often only half the measured."}, "notes": ["If p, d or f levels of Sb and At form a band edge, spin–orbit coupling mixes them, which can brighten a weak or forbidden transition, though not one that parity forbids.", "The onsets share the error of HSE06's gap. We have no test against measurement on compounds of Po or At, and in our tests on 56 of Tl, Pb or Bi, HSE06 without spin–orbit coupling missed the measured gap by 0.5 eV on average, and was usually too wide.", "Coordinates of k are in the reciprocal axes of the conventional cell.", "The remaining notes are on the crystal's structure and ground state.", "Nearly all the compounds of At from which the hull is built are copies of like elements' compounds, so a missing competing phase is likelier than usual.", "Spin–orbit coupling, left out unless a result names it, is strong in At. In our r²SCAN tests it raised four astatides' formation energies by 0.2 eV per At atom, lowered KAtF₄'s by as much, and narrowed the astatides' gaps by up to 0.9 eV.", "The gap in r²SCAN+rVV10 is typically 20 to 30% too narrow, by our tests.", "With spin–orbit coupling a gap in r²SCAN+rVV10 is usually too narrow, so it needn't be nearer the real one than the gap without."], "caution": "Some of these results are doubtful; see the notes after them.", "structure": {"cell": {"a": 6.074, "b": 14.594, "c": 5.657}, "sites": [["Ba", "4c", 0, 0.103, 0.25], ["Sb", "4c", 0, 0.4386, 0.25], ["O", "8e", 0.2886, 0, 0], ["At", "4c", 0, 0.7498, 0.25]], "relaxed_in": "r²SCAN+rVV10", "starting_structure": "a guess, made by putting other elements into another crystal's structure, with its cell estimated from like compounds, by learned potentials and a fit to DFT's volumes"}, "values": {"refractive_index_at_long_wavelengths": 2.16, "electronic_permittivity": 4.68, "refractive_index_at_589_nm": 2.25, "refractive_index_at_589_nm_by_polarisation": {"along a": 2.25, "along b": 2.2, "along c": 2.29}, "birefringence_at_long_wavelengths": 0.083, "birefringence_at_589_nm": 0.088, "abbe_number": 19, "onset_of_direct_absorption_at_1_per_μm_eV": 3.84, "onset_above_band_gap_eV": 0.42, "onset_of_direct_absorption_at_10_per_μm_eV": 4.64, "direct_absorption_at_589_nm_per_μm": 0, "efficiency_of_an_ideal_solar_cell_0.5_μm_thick_by_direct_absorption_percent": 0.4}, "ground_state": {"method": "r²SCAN+rVV10", "program": "dft", "energy_above_hull_meV_per_atom": 0, "magnetic_order": "none"}, "notes_on_the_results": {"notes": ["Every transition is moved up by 0.59 eV, which makes the least direct gap 3.57 eV, as in HSE06. The band gap in HSE06 is 3.42 eV, and without phonons nothing is absorbed between the two.", "The transition across r²SCAN+rVV10's least direct gap, at a point near k = (0.4, 0, 0), is weak: its Kane energy 2|p|²/m is 0.02 eV, as a mean over polarisations (0.00 along a, 0.06 along b and 0.00 along c). The first transition at that point whose mean Kane energy is 1 eV or more lies 1.32 eV higher.", "The polarisations' onsets lie close together: their spread, from where one reaches 1 per μm to where all do, is 0.08 eV.", "Up to 11 eV, the mean ε₂, smoothed by 0.1 eV, has peaks of 6.8 at 5.4 eV and 7.5 at 6.4 eV.", "Spin–orbit coupling, which is left out, narrows the least direct gap by 0.58 eV, and may move the onsets by as much. A solar cell's efficiency could be far from this one."]}, "run_times": {"this_property": ["HSE06 single point with band energies (10 atoms, 36 k-points, bands at 7 k-points): 19 s on 16 vCPUs (Intel Xeon).", "r²SCAN+rVV10 single point with independent-particle optics, 2 runs (10 atoms, 80 k-points): 41 s (1 k-point for the optics, 31 empty bands) and 12 min (57 empty bands, k·p interpolation between the k-points) on 4 vCPUs (Intel Xeon).", "Together these used 56 vCPU-minutes."]}}